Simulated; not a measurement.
{"formula": "AlNbO4", "space_group": "F-43m", "property": "effective masses", "method": {"name": "r²SCAN without spin–orbit coupling or phonons, as the bare bands' conductivity masses, averaged over each edge's carriers at 300 K", "program": "The DFT code and BoltzTraP2 26.3.1", "known_error": "In our tests against HSE06 with spin–orbit coupling, r²SCAN's mean masses were 8% off for the electrons of 12 semiconductors and 13% off for the holes of nine, which were mostly too light."}, "notes": ["The distance to the next band is the least at one k-point, among the states within 0.1 eV of the edge.", "The remaining notes are on the crystal's structure and ground state.", "In a wide-gap oxide of Ti, V, Nb, Ta, Mo or W, the gap in r²SCAN is typically 0 to 15% below the measured edge of absorption, by our tests."], "caution": "Some of these results are doubtful; see the notes after them.", "structure": {"cell": {"a": 8.273}, "sites": [["Al", "4a", 0, 0, 0], ["Nb", "4c", 0.25, 0.25, 0.25], ["O", "16e", 0.1219, 0.1219, 0.1219]], "relaxed_in": "r²SCAN", "starting_structure": "a calculated one from the Alexandria database"}, "values": {"electron_mass_mₑ": 2.7, "electron_density_of_states_mass_mₑ": 5.5, "effective_density_of_conduction_states_at_300_K_per_cm3": 3.3e+20, "conduction_bottom_at": "X", "distance_to_the_next_conduction_band_eV": 0.45, "hole_mass_mₑ": 2.7, "hole_density_of_states_mass_mₑ": 14, "effective_density_of_valence_states_at_300_K_per_cm3": 1.3e+21, "valence_top_at": "L", "distance_to_the_next_valence_band_eV": 0.0}, "ground_state": {"method": "r²SCAN", "program": "dft", "energy_above_hull_meV_per_atom": 116, "magnetic_order": "none"}, "notes_on_the_results": {"notes": ["HSE06 puts the conduction bottom at Γ, so the electrons' masses may differ from these.", "HSE06 puts the valence top at Γ, so the holes' masses may differ from these.", "The remaining notes are on the crystal's structure and ground state.", "The crystal lies 116 meV per atom above another structure of this formula, one from the Materials Project in space group C2/m."]}, "run_times": {"this_property": ["r²SCAN single point with band energies, 5 runs (6 atoms, 4×4×4 k-mesh): from 4 s (bands at 20 k-points) to 7 s (bands at 172 k-points) on 4 vCPUs (AMD EPYC), summing to 25 s.", "r²SCAN single point with band energies, 2 runs (6 atoms, 4×4×4 k-mesh, bands at 320 k-points): 7 to 8 s each on 16 vCPUs (Intel Xeon).", "BoltzTraP2, band interpolation and Boltzmann transport (6 atoms, 6 bands, 303 irreducible k-points): 14 s on 4 vCPUs (AMD EPYC).", "Together these used 6.6 vCPU-minutes."]}}